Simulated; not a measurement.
{"formula": "Cs3Ce3ThSe8", "space_group": "R-3m", "property": "orbital make-up of the electronic states", "method": {"name": "r²SCAN+rVV10, with Löwdin's projections of the states", "program": "our DFT code", "known_error": "In our tests on 61 crystals, our DFT code and VASP agreed within 0.05 eV on a centre and 1 point on a share nine times in ten, but another choice of orbitals often changes a share by 10 to 60% of itself, and typically moves a centre by 0.1 eV, or by 0.3 for an early metal's d and 0.7 for a metal's p."}, "notes": ["Our DFT code projects the states on free atoms' orbitals, made orthogonal by Löwdin's method, and our own script averages over energy, so counts and shares are approximate.", "A shell's centre is the mean energy of the middle 80% of its filled states, over all its element's atoms, and its marks are the means around their 10% and 90% points. Its count includes its share of the bonds, so a formally empty shell has one too.", "Energies are from the valence-band top, and states are counted down to −12 eV, or −17 for Cs 5p, Ce 5d, Th 6d and Se 4p. A shell may have gaps between its marks, so its centre is a mean and needn't be a level. Weight in a distant band can pull a mark far out, and the centre too.", "The shares of the highest filled and the lowest empty state are means over any states that are degenerate with them. Those within 0.3 eV can differ, since a flatter band nearby can outweigh that state.", "In reality the 5f states of Th are much changed by spin–orbit coupling and by correlation, which are left out, so their figures are only a rough guide.", "The rest of the states lies in shells that aren't named, such as most elements' outer s, or in no orbital, as between the atoms. Most metals' empty p shells aren't projected on, so their neighbours' counts and shares take in part of that weight.", "The empty d shell of Cs isn't projected on, so the other atoms' shares take in part of that weight.", "The d shells of Ce and Th are wide enough to take in part of the neighbours' states, so their weight in the filled states can be too high.", "The f shell of Th is empty in the free atom, so its count is mixed in from other states, and its weight in the filled states depends much on the projection.", "The remaining notes are on the crystal's structure and ground state.", "r²SCAN leaves the 4f electron of trivalent Ce at the Fermi level, which can make an insulator a metal. A partly filled 4f shell has several states in r²SCAN, and a calculation can end in one that is up to 0.1 eV per atom above the lowest.", "r²SCAN+rVV10 can choose the wrong magnetic order, or give one to a crystal that really has none."], "caution": "The crystal's structure or ground state is in some doubt; see the notes after the results.", "structure": {"cell": {"a": 8.729, "c": 25.248}, "sites": [["Cs", "9d", 0.5, 0, 0.5], ["Ce", "9e", 0.5, 0, 0], ["Th", "3a", 0, 0, 0], ["Se", "6c", 0, 0, 0.2702], ["Se", "18h", 0.163, 0.837, 0.0624]], "relaxed_in": "r²SCAN+rVV10", "starting_structure": "a calculated one from the Alexandria database"}, "values": {"filled_shells": {"Cs 5p": {"electrons_per_atom": 6.0, "centre_eV": -9.3, "lower_mark_eV": -9.6, "upper_mark_eV": -9.2}, "Ce 5d": {"electrons_per_atom": 1.7, "centre_eV": null, "lower_mark_eV": null, "upper_mark_eV": -2.3}, "Ce 4f": {"electrons_per_atom": 1.2, "centre_eV": -0.24, "lower_mark_eV": -2.0, "upper_mark_eV": 0.0}, "Th 6d": {"electrons_per_atom": 2.3, "centre_eV": null, "lower_mark_eV": null, "upper_mark_eV": -2.6}, "Th 5f": {"electrons_per_atom": 0.6, "centre_eV": -2.1, "lower_mark_eV": -2.9, "upper_mark_eV": -1.7}, "Se 4p": {"electrons_per_atom": 4.7, "centre_eV": -2.62, "lower_mark_eV": -3.6, "upper_mark_eV": -1.8}}, "shares_within_0.3_eV_of_the_valence_band_top_percent": {"Ce 4f": 99}, "shares_within_0.3_eV_of_the_conduction_band_bottom_percent": {"Ce 4f": 88, "Ce 5d": 4, "Se 4p": 2, "Th 6d": 2, "Th 5f": 1, "the rest": 3}, "shares_of_the_highest_filled_state_percent": {"Ce 4f": 100}, "shares_of_the_lowest_empty_state_percent": {"Ce 5d": 46, "Th 6d": 23, "Se 4p": 8, "the rest": 23}, "other_spins_edge_below_the_valence_band_top_eV": 0.02, "other_spins_edge_above_the_conduction_band_bottom_eV": 0.03, "top_and_bottom_have_opposite_spins": false}, "ground_state": {"method": "r²SCAN+rVV10", "program": "our DFT code", "energy_above_hull_meV_per_atom": 11, "magnetic_order": "ferrimagnetic", "kind_of_order_is_decided_in_this_method": false}, "notes_on_the_results": {"notes": ["Part of Ce 5d lies far down, among the s bands, which pull its lower mark down to −11.5 eV, and can pull its centre too, which comes out at −3.66 eV, so neither is given as a value.", "Part of Th 6d lies far down, among the s bands, which pull its lower mark down to −12.3 eV, and can pull its centre too, which comes out at −4.04 eV, so neither is given as a value.", "The highest energy at which Cs 5p holds most of the states is −9.11 eV, and the next band begins 5.00 eV above that.", "These states are calculated without spin–orbit coupling, which would split Ce 4f, Cs 5p, Se 4p, Th 5f and Th 6d.", "The remaining notes are on the crystal's structure and ground state.", "The magnetic order is undecided, since the lowest states are too close to rank with confidence.", "Beside the open 4f shell of trivalent Ce, the gap in r²SCAN+rVV10 usually opens at the 4f levels, and one of this size was typically a third of HSE06's in our tests."]}, "run_times": {"this_property": ["Our DFT code, r²SCAN+rVV10 single point with density of states (15 atoms, 4×4×4 k-mesh, 8×8×8 k-mesh for the density of states, spin-polarised): 7.0 min on 16 vCPUs (Intel Xeon)."]}}